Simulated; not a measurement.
{"formula": "C2H2CaO4", "space_group": "P4_32_12", "property": "orbital make-up of the electronic states", "method": {"name": "r²SCAN+rVV10, with Löwdin's projections of the states", "program": "our DFT code", "known_error": "In our tests on 61 crystals, our DFT code and VASP agreed within 0.05 eV on a centre and 1 point on a share nine times in ten, but another choice of orbitals often changes a share by 10 to 60% of itself, and typically moves a centre by 0.1 eV, or by 0.3 for an early metal's d and 0.7 for a metal's p."}, "notes": ["Our DFT code projects the states on free atoms' orbitals, made orthogonal by Löwdin's method, and our own script averages over energy, so counts and shares are approximate.", "A shell's centre is the mean energy of the middle 80% of its filled states, over all its element's atoms, and its marks are the means around their 10% and 90% points. Its count includes its share of the bonds, so a formally empty shell has one too.", "What a shell has below the lowest energy that is counted, as in the 2s bands of N, O and F, is left out, so its count can be short.", "Energies are from the valence-band top, and states are counted down to −12 eV. A shell may have gaps between its marks, so its centre is a mean and needn't be a level. Weight in a distant band can pull a mark far out, and the centre too.", "The shares of the highest filled and the lowest empty state are means over any states that are degenerate with them. Those within 0.3 eV can differ, since a flatter band nearby can outweigh that state.", "The rest of the states lies in shells that aren't named, such as most elements' outer s, or in no orbital, as between the atoms. Most metals' empty p shells aren't projected on, so their neighbours' counts and shares take in part of that weight.", "The empty d shell of Ca is projected on for the shares, and not for the counts.", "The d shell of Ca is wide enough to take in part of the neighbours' states, so its weight in the filled states can be too high.", "The remaining notes are on the crystal's structure and ground state.", "The gap in r²SCAN+rVV10 is typically 20 to 30% too narrow, by our tests."], "values": {"filled_shells": {"H 1s": {"electrons_per_atom": 0.8, "centre_eV": -5.13, "lower_mark_eV": -8.7, "upper_mark_eV": -0.3}, "C 2p": {"electrons_per_atom": 1.9, "centre_eV": -5.52, "lower_mark_eV": -8.6, "upper_mark_eV": -3.9}, "O 2p": {"electrons_per_atom": 4.8, "centre_eV": -2.59, "lower_mark_eV": -6.4, "upper_mark_eV": -0.3}}, "shares_within_0.3_eV_of_the_valence_band_top_percent": {"O 2p": 84, "H 1s": 9, "C 2p": 2, "Ca 3d": 2, "the rest": 3}, "shares_within_0.3_eV_of_the_conduction_band_bottom_percent": {"C 2p": 53, "O 2p": 32, "Ca 3d": 9, "the rest": 7}, "shares_of_the_highest_filled_state_percent": {"O 2p": 80, "H 1s": 15, "C 2p": 3, "the rest": 3}, "shares_of_the_lowest_empty_state_percent": {"C 2p": 53, "O 2p": 25, "Ca 3d": 16, "the rest": 5}}, "structure": {"cell": {"a": 6.793, "c": 8.912}, "sites": [["Ca", "4a", 0.211, 0.211, 0], ["H", "8b", 0.1086, 0.6733, 0.1855], ["C", "8b", 0.1806, 0.701, 0.0766], ["O", "8b", 0.0552, 0.2784, 0.245], ["O", "8b", 0.1251, 0.7843, 0.4612]], "relaxed_in": "r²SCAN+rVV10", "starting_structure": "a measured one from the Crystallography Open Database"}, "ground_state": {"method": "r²SCAN+rVV10", "program": "our DFT code", "energy_above_hull_meV_per_atom": 147, "magnetic_order": "none"}, "run_times": {"this_property": ["Our DFT code, r²SCAN+rVV10 single point with density of states, 2 runs (36 atoms, 48 k-points, 448-point k-mesh for the density of states): 58 to 64 s each on 16 vCPUs (AMD EPYC).", "Of these, the runs added for the analysis of the shells (methods run: r²SCAN+rVV10) used 15 vCPU-minutes.", "Of these, the runs added for the analysis of the band edges (methods run: r²SCAN+rVV10) used 17 vCPU-minutes.", "A calculation may also rest on runs that weren't added for it."]}}